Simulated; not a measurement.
{"formula": "La4ZnGe3", "space_group": "Pmm2", "property": "magnetic ground state among collinear orders", "method": {"name": "r²SCAN", "program": "dft", "known_error": "On metals with no moment on V to Ni or in an f shell in our tests, it told rightly whether a magnet has a net moment or is an antiferromagnet in 4 of 7, gave moments to 7 of 18 that have no magnetic order, and made weak magnets' moments several times too large. Its competing phases and elements may have used any of our builds. Put on one zero, their energies agreed within 0.13 meV per atom in nine of ten, but about one magnetic run in fifty ended in another state."}, "notes": ["The moments are spins alone, and a site's is that within a sphere whose radius is about 0.4 of its atom's shortest bond.", "A label such as La2 counts that element's sites, in the structure's order.", "The polarisation is averaged over about 0.1 eV.", "r²SCAN can give a metal moments that are too large, or that the real one lacks, and can choose the wrong order."], "caution": "Some of these results are doubtful; see the notes after them.", "values": {"magnetic_order": "ferromagnetic", "kind_of_order_is_decided_in_this_method": true, "net_moment_μB_per_formula_unit": 1.76, "magnetisation_T": 0.094, "site_moments_μB": {"La2": 0.25, "La3": 0.18, "La4": 0.15, "Zn": 0.06}, "spin_polarisation_at_fermi_level_percent": 27, "list_of_orders": [{"order": "parallel spins (0.2 μB on only 2/3 of the La)", "energy_meV_per_magnetic_atom": 0}, {"order": "spins opposed in all of the La3–La4 pairs at 6.19 Å", "energy_meV_per_magnetic_atom": 9.6}, {"order": "spins opposed in all of the La3–La4 pairs at 6.19 Å (0.2 μB on only half of the La)", "energy_meV_per_magnetic_atom": 11.5}, {"order": "another order (0.2 μB on only 1/3 of the La)", "energy_meV_per_magnetic_atom": 26}]}, "structure": {"cell": {"a": 4.183, "b": 4.522, "c": 11.555}, "sites": [["La", "1a", 0, 0, 0], ["La", "1b", 0, 0.5, 0.496], ["La", "1c", 0.5, 0, 0.2806], ["La", "1d", 0.5, 0.5, 0.7816], ["Zn", "1a", 0, 0, 0.7048], ["Ge", "1b", 0, 0.5, 0.2135], ["Ge", "1c", 0.5, 0, 0.5679], ["Ge", "1d", 0.5, 0.5, 0.067]], "relaxed_in": "r²SCAN", "starting_structure": "a calculated one from the Alexandria database"}, "ground_state": {"method": "r²SCAN", "program": "dft", "energy_above_hull_meV_per_atom": 89}, "notes_on_the_results": {"notes": ["By their coarse meshes of k-points, the list's energies can be several meV off.", "This is the lowest state found from nine collinear starts. The list's distances and energies, per magnetic atom, are from rougher runs with fewer k-points, on the structure relaxed from parallel spins. With the two compared states relaxed and with the full k-points, the best other state lies 12.7 meV per magnetic atom higher. The list leaves out the state without moments, which lies at +56. The atoms that count as magnetic here are 3/4 of the La."]}}